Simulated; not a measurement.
{"formula": "AgBS2", "space_group": "I-42d", "property": "infrared spectrum", "method": {"name": "r²SCAN, from the harmonic vibrations at Γ and the Born charges", "program": "dft", "known_error": "In our tests of r²SCAN on 200 measured infrared and Raman lines of 41 crystals, half of the frequencies were within 1.6% and nine in ten within 7%, soft ones worst, but no intensity was compared with a measurement."}, "notes": ["By symmetry, the optical modes are A1 + 3B1, seen in Raman spectra alone; 3B2 + 6E, seen in both Raman and infrared spectra; and 2A2, seen in neither.", "Only a few kinds of bond are examined in naming a mode's motion, so it may also stretch others.", "The lines are at their harmonic, transverse frequencies. Stability away from Γ wasn't calculated. Intensities are areas, averaged over directions and for a mole of the formula as it's written. A relative one has the largest as 100, and is null where symmetry forbids the line. Brackets give the direction of the field that is absorbed. Only the main shares of the kinetic energy are given.", "The remaining notes are on the crystal's structure and ground state.", "r²SCAN puts Cu's and Ag's filled d levels too high, so such a compound's gap is typically 0.6 to 1.1 eV too narrow, and can close."], "structure": {"cell": {"a": 5.499, "c": 8.539}, "sites": [["Ag", "4a", 0, 0, 0], ["B", "4b", 0, 0, 0.5], ["S", "8d", 0.3397, 0.25, 0.125]], "relaxed_in": "r²SCAN", "starting_structure": "a calculated one from the Alexandria database"}, "values": {"infrared_active_lines": 9, "strongest_line_cm-1": 647, "its_intensity_km_per_mol": 726, "total_intensity_km_per_mol": 1659, "highest_polar_longitudinal_frequency_cm-1": 681, "lines": [{"frequency_cm-1": 44, "symmetry": "E (⊥ c)", "relative_intensity": 0, "raman_active": true, "kinetic_energy": "Ag 84%, S 15%"}, {"frequency_cm-1": 65, "symmetry": "B1", "relative_intensity": null, "raman_active": true, "kinetic_energy": "Ag 99%"}, {"frequency_cm-1": 106, "symmetry": "B2 (∥ c)", "relative_intensity": 1, "raman_active": true, "kinetic_energy": "S 47%, Ag 40%"}, {"frequency_cm-1": 144, "symmetry": "E (⊥ c)", "relative_intensity": 8, "raman_active": true, "kinetic_energy": "S 49%, Ag 41%"}, {"frequency_cm-1": 231, "symmetry": "E (⊥ c)", "relative_intensity": 1, "raman_active": true, "kinetic_energy": "S 85%"}, {"frequency_cm-1": 276, "symmetry": "A2", "relative_intensity": null, "raman_active": false, "kinetic_energy": "S 100%"}, {"frequency_cm-1": 313, "symmetry": "B2 (∥ c)", "relative_intensity": 8, "raman_active": true, "kinetic_energy": "S 83%, B 16%"}, {"frequency_cm-1": 337, "symmetry": "A1", "relative_intensity": null, "raman_active": true, "kinetic_energy": "S 100%"}, {"frequency_cm-1": 352, "symmetry": "E (⊥ c)", "relative_intensity": 0, "raman_active": true, "kinetic_energy": "S 83%, B 16%"}, {"frequency_cm-1": 375, "symmetry": "B1", "relative_intensity": null, "raman_active": true, "kinetic_energy": "S 96%"}, {"frequency_cm-1": 432, "symmetry": "A2", "relative_intensity": null, "raman_active": false, "kinetic_energy": "S 100%"}, {"frequency_cm-1": 515, "symmetry": "B2 (∥ c)", "relative_intensity": 57, "raman_active": true, "kinetic_energy": "B 66%, S 34%", "motion": "stretches B–S"}, {"frequency_cm-1": 547, "symmetry": "E (⊥ c)", "relative_intensity": 53, "raman_active": true, "kinetic_energy": "B 80%, S 20%", "motion": "stretches B–S"}, {"frequency_cm-1": 587, "symmetry": "B1", "relative_intensity": null, "raman_active": true, "kinetic_energy": "B 97%", "motion": "stretches B–S"}, {"frequency_cm-1": 647, "symmetry": "E (⊥ c)", "relative_intensity": 100, "raman_active": true, "kinetic_energy": "B 87%", "motion": "stretches B–S"}]}, "ground_state": {"method": "r²SCAN", "program": "dft", "energy_above_hull_meV_per_atom": 44, "magnetic_order": "none"}, "notes_on_the_results": {"notes": ["The Born charges, as means over directions and each element's atoms, are 1.08 for Ag, 2.04 for B and −1.56 for S. A line's dipole needn't follow from the mean Born charges, since their principal values run from −2.26 to −1.06 for S.", "The remaining notes are on the crystal's structure and ground state.", "The crystal lies 44 meV per atom above another structure of this formula, one built by analogy with a form of NaBS₂, in space group R3c."]}, "run_times": {"this_property": ["r²SCAN DFPT Γ-point phonons, permittivity and Born charges with their ground state (8 atoms, 5×5×5 k-mesh, further k-points of its own for the field's response): 11 s on 16 vCPUs (AMD EPYC)."]}}